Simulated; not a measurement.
{"formula": "SnP4O11", "space_group": "Cmce", "property": "Mössbauer parameters", "of": {"nucleus": "119Sn"}, "method": {"name": "r²SCAN", "program": "dft", "known_error": "In our tests its isomer shifts missed 27 measured ones by 0.12 mm/s on average, and its splittings were typically a quarter off, and too large for tin(II)."}, "notes": ["The parameters are for atoms at rest. Velocities are for the γ ray of 23.87 keV. The splitting has the sign of eQVzz, for the excited level's tabulated quadrupole moment Q of −132 mb (Stone, IAEA, INDC(NDS)-0833, 2021).", "The isomer shift is against CaSnO₃ or SnO₂, from the density at the nucleus by a straight line that is fitted to the measured shifts of 27 sites. How well it ranks similar crystals hasn't been tested.", "Spin–orbit coupling is left out, which can move the gradients at and beside Sn. In our tests it moved some heavy elements' by next to nothing, and Bi's in Bi₂Se₃ by over half.", "The remaining notes are on the crystal's structure and ground state.", "The gap in r²SCAN is typically 20 to 30% too narrow, by our tests."], "structure": {"cell": {"a": 13.176, "b": 12.466, "c": 12.106}, "sites": [["Sn", "8f", 0, 0.2175, 0.0155], ["P", "8d", 0.2041, 0, 0], ["P", "8f", 0, 0.0601, 0.2708], ["P", "16g", 0.1642, 0.0837, 0.6718], ["O", "8e", 0.25, 0.3689, 0.25], ["O", "8f", 0, 0.0887, 0.3881], ["O", "8f", 0, 0.139, 0.1794], ["O", "16g", 0.095, 0.0215, 0.7555], ["O", "16g", 0.1159, 0.1703, 0.6101], ["O", "16g", 0.1524, 0.1046, 0.9951], ["O", "16g", 0.2157, 0.0074, 0.3967]], "relaxed_in": "r²SCAN", "starting_structure": "a calculated one from the Materials Project"}, "values": {"sites": {"Sn": {"isomer_shift_mm_per_s": 4.18, "quadrupole_splitting_mm_per_s": 0.91, "Vzz_1e21_V_per_m2": -10.9, "asymmetry": 0.07, "Vzz_axis": "at 12° to its shortest bond (to O)"}}}, "ground_state": {"method": "r²SCAN", "program": "dft", "energy_above_hull_meV_per_atom": 25, "magnetic_order": "none"}, "notes_on_the_results": {"notes": ["By Löwdin's projections, Sn's valence shell holds 1.85 s and 1.02 p electrons, of which the p orbital along the axis of Vzz holds 0.41 electrons, and the two across it 0.31 each on average. These counts move charge from anions to cations, so they compare only between sites with like neighbours, and to about 0.03 electron. In our tests an imbalance of under 0.2 electron followed the gradient poorly. In a few test crystals an s electron was worth about +3.6 mm/s of shift, and a p electron −0.4.", "The remaining notes are on the crystal's structure and ground state.", "The crystal's relaxation began in space group P2_1/c with 64 atoms in the primitive cell, and ended within 0.03 Å of the higher symmetry of space group Cmce."]}, "run_times": {"this_property": ["r²SCAN single point with electric field gradients (64 atoms, 36 k-points): 34 s on 16 vCPUs (AMD EPYC).", "r²SCAN single point (64 atoms, 36 k-points): 55 s on 16 vCPUs (AMD EPYC).", "Together these used 24 vCPU-minutes."]}}